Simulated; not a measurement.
{"formula": "CuN3", "space_group": "I4_1/amd", "property": "spin–orbit splittings at the band edges", "method": {"name": "r²SCAN with spin–orbit coupling", "program": "dft", "known_error": "In our tests on 11 semiconductors with no atom heavier than tellurium, r²SCAN's split-off energies were typically 5% under the measured ones (in Carrier and Wei, arXiv:cond-mat/0403409), while its gaps are usually too narrow, and its spin splittings have had only one test against measurement (Sakano et al., arXiv:1205.3005)."}, "notes": ["The bands, and so the gap, were made self-consistent with spin–orbit coupling, with no atom moved.", "The crystal has an inversion, which with time reversal keeps every level twofold, so no band's spins are split.", "The remaining notes are on the crystal's structure and ground state.", "r²SCAN makes azides too stable beside N₂. So an azide can seem stable though the real one would release energy by giving off N₂."], "caution": "The crystal's structure or ground state is in some doubt; see the notes after the results.", "values": {"r²SCAN_gap_without_the_coupling_eV": 1.1, "r²SCAN_gap_with_the_coupling_eV": 1.09, "valence_top_at": "Γ", "conduction_bottom_at": "Γ", "valence_spin_splitting_meV": 0, "valence_spin_splitting_coefficient_α_eV_Å": 0, "conduction_spin_splitting_meV": 0, "conduction_spin_splitting_coefficient_α_eV_Å": 0}, "measured": ["Measured on CuN3 (I41/a): band gap 4.17 eV."], "structure": {"origin_choice": 2, "cell": {"a": 7.916, "c": 5.81}, "sites": [["Cu", "8c", 0, 0, 0], ["N", "8d", 0, 0, 0.5], ["N", "16h", 0, 0.0653, 0.6824]], "relaxed_in": "r²SCAN+rVV10", "starting_structure": "a calculated one from the Materials Project"}, "ground_state": {"method": "r²SCAN+rVV10", "program": "dft", "energy_above_hull_meV_per_atom": 598, "magnetic_order": "none"}, "notes_on_the_results": {"notes": ["Without the coupling, neither edge is a threefold level that lies clear of the other bands, so no split-off energy is given.", "The remaining notes are on the crystal's structure and ground state.", "The crystal's relaxation began in space group I4_1/a with 16 atoms in the primitive cell, and ended within 0.03 Å of the higher symmetry of space group I4_1/amd.", "The crystal's strongest bonds, judged by their lengths, formed chains before its relaxation, and now form a three-dimensional network.", "At its size, the gap in r²SCAN+rVV10 is typically 20 to 40% too narrow, by our tests, and can be under half the real one."]}, "run_times": {"this_property": ["r²SCAN single point, 2 runs (16 atoms): 3 s (45 k-points) and 10 s (256 k-points) on 4 vCPUs (AMD EPYC).", "r²SCAN single point with band energies, 2 runs (16 atoms, 45 k-points): 3 s (bands at 3 k-points) and 8 s (bands at 60 k-points) on 4 vCPUs (AMD EPYC).", "r²SCAN+SOC single point with band energies (16 atoms, 45 k-points, with a search for the band edges): 45 s on 16 vCPUs (AMD EPYC).", "Together these used 14 vCPU-minutes."]}}